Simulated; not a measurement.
{"material": "amorphous SiO₂/largely crystalline HfO₂ with an oxide layer of 75% V and 25% Sn", "family": "dipole layers between amorphous silica and largely crystalline hafnia", "design": {"dopant": "Sn", "codopant": "V", "share": 75}, "added_cations_1e14_per_cm2": {"Sn": 1.81, "V": 5.44}, "method": "Learned potentials made this structure. NEP89 quenched the two films, and PET-MAD relaxed them, and then, with every mass set to 25 u, melted the middle of the stack at 5000 K, held it at 3200 K for 4.5 ps, cooled it to 1400 K in 9 ps and then to 100 K, and relaxed it. r²SCAN at 500 eV (PAW, Γ point, dipole correction) then relaxed it for up to 12 steps, towards 0.12 eV/Å. Atoms tagged 0 stayed where the potentials put them, and those tagged 2 moved as one body. The undoped stacks' and crystalline oxides' values were calculated beforehand in the DFT code, with the same PAW files. A threshold shift is the vacuum step of a blank, which is the same stack with a layer of HfO₂, less this stack's.", "check_against_measurements": "This method missed its check: for six elements, differences between mean shifts were 0.32 V off, where 0.25 was allowed and predicting no change gives 0.44. That supports a large change's direction, and not its size. The other quantities are unchecked. No measured shift was compared for Sn. No measured shift was compared for V.", "limits": "There is no silicon channel, gate metal or fixed charge, and the layer was put at the interface by hand. The potentials have no explicit long-range electrostatics. PET-MAD's energies favour large dipoles more than r²SCAN's do, so it probably exaggerates differences between layers. The slab's free faces can set its gap. The melt's height is fixed by an assumed volume for each oxide, which the added thickness mostly repeats.", "note": "This is one small glass. Its step scatters from glass to glass by 0.6 to 1.2 V, depending on the layer, so only the mean of many is a prediction. A state's shares are as the DFT code divides it among the atoms, and another division would give other shares.", "zero_of_the_shifts": "The blank only adds HfO₂ to HfO₂, which should shift nothing, yet its vacuum step lies 0.26 ± 0.05 V from that of the stack with no layer, for an unknown cause. So the zero of these shifts is unsure by about that much, and those from the blank were mostly more negative than the measured ones. This layer's mean shift is negative from the blank and positive from the stack with no layer, so the calculation doesn't show which way it moves a threshold.", "threshold_shift_of_all_cells_V": {"mean": -0.144, "standard_error": 0.078, "cells": 119, "mean_from_the_stack_with_no_layer": 0.134}, "r2SCAN": {"vacuum_step_hafnia_less_silica_eV": -1.567, "slab_gap_eV": 2.063, "highest_filled_state_shares": {"Si": 0.03, "O": 0.96, "Hf": 0.0, "V": 0.0, "Sn": 0.0}, "lowest_empty_state_shares": {"Si": 0.0, "O": 0.26, "Hf": 0.02, "V": 0.7, "Sn": 0.02}, "threshold_shift_V": 0.027, "largest_force_left_eV_per_angstrom": 0.096, "dopants": {"Sn": {"effective_coordination_number": 4.77, "oxygen_bond_angstrom": 2.01, "share_of_its_oxygens_on_Si": 0.4, "share_of_its_oxygens_on_Hf": 0.5}, "V": {"effective_coordination_number": 3.89, "oxygen_bond_angstrom": 1.715, "share_of_its_oxygens_on_Si": 0.21, "share_of_its_oxygens_on_Hf": 0.67}}, "Si_O_Si_bridges": 41, "oxygens_on_one_Si": 14, "O_O_bonds": 0}, "structure_from_the_learned_potentials": {"cell_angstrom": [10.5, 10.5, 31.0], "elements": "Si O Si O O O O Si Si Si O Si Si O O O O O Si O O O Si Si O O Si O O Si Si O Si O O O O O Si O O Si O O O O O Si Si O O O O Si Si O O O O O O Si Si O O O O Si O Si O O O Hf Hf O Hf Hf O Hf Hf O O O O O O O O O Hf Hf Hf O O O O O O O Hf Hf Hf Hf O O O O Hf O O O Hf O O Hf O O O O O Hf O O O O O Hf O O O O Hf O Hf Hf Hf Hf O O O O O Hf O O O V V O V O O O O O V O O Sn O O O O O V O O O V Sn", "tags": "111110010000110110011101010101100001001110000101001011000001110010111011222111211211211111222111121211121212111112122212112122121112111112111221111111111111111111111111111", "positions_angstrom": [[6.438, 6.654, 10.13], [0.693, 10.454, 12.544], [3.733, 3.943, 12.358], [7.67, 5.964, 15.2], [7.018, 0.623, 9.779], [4.228, 0.771, 6.402], [3.615, 0.023, 8.756], [0.832, 5.605, 10.088], [8.544, 1.323, 6.518], [1.654, 8.799, 7.022], [7.317, 7.693, 6.499], [6.32, 3.353, 6.554], [7.844, 8.026, 12.317], [7.786, 3.63, 12.834], [10.498, 6.438, 8.943], [8.732, 6.681, 12.646], [0.079, 5.194, 11.46], [3.289, 8.769, 6.853], [4.272, 9.977, 7.372], [7.123, 7.939, 10.862], [8.825, 1.26, 12.753], [6.542, 1.514, 14.135], [1.027, 1.058, 6.233], [6.185, 2.013, 9.554], [3.034, 5.487, 8.419], [4.707, 1.82, 10.212], [7.544, 6.204, 7.142], [2.093, 6.583, 10.476], [8.376, 9.32, 8.382], [6.641, 3.989, 11.766], [5.303, 1.494, 15.205], [3.107, 3.1, 7.528], [0.102, 6.146, 7.363], [7.594, 2.522, 5.969], [7.888, 10.376, 6.102], [5.182, 2.951, 15.978], [9.104, 5.886, 6.835], [1.35, 9.315, 8.564], [9.694, 0.08, 12.082], [9.638, 0.194, 10.434], [3.064, 4.588, 13.653], [2.081, 4.222, 8.063], [1.308, 1.248, 7.839], [0.946, 4.78, 7.056], [2.177, 1.953, 5.455], [2.982, 2.535, 12.089], [8.712, 1.345, 8.162], [3.442, 1.32, 11.097], [7.343, 9.203, 7.102], [6.665, 4.953, 6.561], [6.92, 3.139, 10.434], [1.139, 9.95, 5.975], [3.614, 0.049, 12.064], [3.498, 5.961, 9.92], [8.544, 0.18, 9.286], [5.803, 9.532, 7.494], [6.145, 2.661, 8.032], [0.892, 7.412, 6.714], [7.179, 6.339, 8.72], [5.303, 3.623, 12.588], [1.263, 4.124, 9.489], [7.95, 2.235, 13.687], [2.012, 0.276, 8.95], [4.918, 3.121, 5.717], [3.778, 4.749, 10.943], [10.025, 1.533, 5.873], [2.018, 1.086, 10.307], [1.363, 7.818, 14.754], [6.64, 5.517, 11.258], [3.613, 2.255, 6.228], [4.837, 6.875, 9.849], [5.805, 8.149, 16.004], [2.063, 9.746, 23.696], [9.069, 8.075, 24.826], [0.33, 5.638, 23.218], [0.425, 6.338, 21.236], [9.056, 2.763, 22.618], [9.037, 2.703, 18.669], [9.079, 4.649, 23.724], [5.814, 2.612, 17.867], [5.589, 7.69, 20.983], [7.32, 6.83, 24.954], [3.812, 6.482, 21.293], [7.366, 1.15, 22.44], [5.568, 1.683, 24.401], [7.11, 9.038, 21.276], [3.885, 9.103, 21.141], [0.255, 1.583, 18.876], [5.606, 1.784, 20.774], [3.342, 5.74, 17.713], [3.81, 0.347, 24.233], [7.312, 0.347, 24.245], [5.567, 8.083, 24.82], [1.557, 4.364, 19.15], [3.829, 3.719, 22.196], [2.404, 3.72, 16.268], [5.332, 4.296, 18.892], [3.822, 9.269, 25.536], [2.36, 6.748, 15.426], [9.07, 1.679, 24.416], [0.184, 0.426, 20.542], [2.047, 2.567, 18.672], [3.975, 0.634, 20.421], [3.83, 5.642, 23.216], [5.592, 10.099, 19.377], [2.069, 1.683, 24.398], [7.313, 6.515, 21.265], [2.058, 7.176, 23.02], [3.605, 5.244, 15.473], [3.776, 1.153, 22.411], [0.438, 9.093, 17.626], [5.487, 5.605, 16.551], [2.087, 2.76, 22.615], [5.58, 4.655, 23.713], [2.053, 10.099, 19.571], [0.309, 0.345, 24.243], [5.56, 7.175, 23.014], [3.82, 6.828, 24.957], [3.414, 9.174, 17.377], [0.315, 9.265, 25.545], [2.174, 1.883, 20.615], [7.284, 0.476, 20.484], [7.309, 9.268, 25.545], [5.722, 0.599, 16.585], [2.079, 4.653, 23.715], [0.32, 6.824, 24.963], [7.317, 3.718, 22.209], [7.335, 5.639, 23.216], [9.156, 4.322, 19.689], [3.912, 0.988, 14.66], [0.436, 8.982, 21.363], [5.569, 9.748, 23.684], [5.37, 9.33, 17.512], [10.408, 7.837, 15.54], [8.831, 4.455, 15.947], [8.984, 8.037, 21.043], [5.578, 2.76, 22.634], [2.066, 8.078, 24.825], [9.559, 7.369, 19.206], [9.006, 1.84, 20.685], [0.332, 1.17, 22.411], [9.073, 7.172, 23.018], [9.063, 9.742, 23.699], [2.204, 7.923, 21.169], [3.964, 1.832, 18.642], [1.759, 1.338, 16.904], [2.059, 9.238, 14.677], [1.971, 8.95, 18.288], [4.92, 5.793, 18.124], [1.927, 7.471, 19.146], [10.253, 5.982, 12.984], [0.33, 3.701, 22.205], [6.79, 8.069, 13.534], [0.906, 7.228, 13.259], [8.868, 9.224, 12.395], [8.712, 2.72, 14.996], [1.206, 2.542, 15.921], [5.402, 7.397, 18.881], [9.846, 5.893, 17.252], [0.074, 5.612, 19.346], [1.202, 1.912, 14.362], [9.025, 9.896, 20.029], [7.647, 3.646, 17.363], [7.358, 1.528, 18.691], [5.04, 6.174, 14.192], [9.689, 7.715, 17.181], [10.311, 3.22, 16.933], [10.191, 4.996, 14.311], [8.23, 8.34, 17.09], [6.331, 6.988, 14.847], [2.348, 0.356, 13.59]]}, "structure_after_r2SCAN": {"cell_angstrom": [10.5, 10.5, 31.0], "elements": "Si O Si O O O O Si Si Si O Si Si O O O O O Si O O O Si Si O O Si O O Si Si O Si O O O O O Si O O Si O O O O O Si Si O O O O Si Si O O O O O O Si Si O O O O Si O Si O O O Hf Hf O Hf Hf O Hf Hf O O O O O O O O O Hf Hf Hf O O O O O O O Hf Hf Hf Hf O O O O Hf O O O Hf O O Hf O O O O O Hf O O O O O Hf O O O O Hf O Hf Hf Hf Hf O O O O O Hf O O O V V O V O O O O O V O O Sn O O O O O V O O O V Sn", "tags": "111110010000110110011101010101100001001110000101001011000001110010111011222111211211211111222111121211121212111112122212112122121112111112111221111111111111111111111111111", "positions_angstrom": [[6.449, 6.702, 10.119], [0.744, 10.577, 12.594], [3.763, 4.01, 12.39], [7.798, 6.158, 15.202], [7.017, 0.638, 9.784], [4.228, 0.771, 6.402], [3.615, 0.023, 8.756], [0.867, 5.64, 10.078], [8.544, 1.323, 6.518], [1.654, 8.799, 7.022], [7.317, 7.693, 6.499], [6.32, 3.353, 6.554], [7.89, 8.127, 12.279], [7.832, 3.719, 12.796], [10.498, 6.438, 8.943], [8.783, 6.783, 12.605], [0.166, 5.282, 11.496], [3.289, 8.769, 6.853], [4.272, 9.977, 7.372], [7.152, 7.995, 10.836], [8.922, 1.377, 12.815], [6.626, 1.608, 14.127], [1.027, 1.058, 6.233], [6.188, 2.032, 9.557], [3.034, 5.487, 8.419], [4.701, 1.861, 10.201], [7.544, 6.204, 7.142], [2.112, 6.652, 10.43], [8.376, 9.32, 8.382], [6.662, 4.04, 11.747], [5.43, 1.625, 15.24], [3.107, 3.1, 7.528], [0.102, 6.146, 7.363], [7.594, 2.522, 5.969], [7.888, 10.376, 6.102], [5.38, 3.095, 16.002], [9.104, 5.886, 6.835], [1.35, 9.315, 8.564], [9.748, 0.188, 12.098], [9.641, 0.261, 10.443], [3.155, 4.644, 13.729], [2.081, 4.222, 8.063], [1.308, 1.248, 7.839], [0.946, 4.78, 7.056], [2.177, 1.953, 5.455], [2.985, 2.614, 12.094], [8.712, 1.345, 8.162], [3.443, 1.386, 11.103], [7.343, 9.203, 7.102], [6.665, 4.953, 6.561], [6.92, 3.168, 10.427], [1.139, 9.95, 5.975], [3.65, 0.148, 12.111], [3.513, 6.004, 9.906], [8.544, 0.18, 9.286], [5.803, 9.532, 7.494], [6.145, 2.661, 8.032], [0.892, 7.412, 6.714], [7.179, 6.339, 8.72], [5.333, 3.674, 12.584], [1.277, 4.145, 9.502], [8.015, 2.368, 13.702], [2.012, 0.276, 8.95], [4.918, 3.121, 5.717], [3.774, 4.836, 10.987], [10.025, 1.533, 5.873], [2.037, 1.105, 10.303], [1.407, 7.97, 14.771], [6.642, 5.569, 11.248], [3.613, 2.255, 6.228], [4.851, 6.919, 9.824], [5.986, 8.302, 16.018], [2.389, 10.013, 23.746], [9.395, 8.341, 24.876], [0.656, 5.905, 23.267], [0.739, 6.598, 21.278], [9.382, 3.03, 22.669], [9.298, 2.965, 18.731], [9.405, 4.915, 23.773], [6.07, 2.803, 17.872], [5.902, 7.942, 21.018], [7.646, 7.096, 25.004], [4.139, 6.753, 21.343], [7.67, 1.421, 22.492], [5.894, 1.949, 24.45], [7.421, 9.301, 21.34], [4.177, 9.37, 21.183], [0.554, 1.923, 18.968], [5.909, 2.035, 20.811], [3.526, 6.038, 17.713], [4.136, 0.614, 24.283], [7.638, 0.613, 24.294], [5.893, 8.35, 24.869], [1.819, 4.629, 19.166], [4.159, 3.989, 22.252], [2.615, 3.867, 16.419], [5.444, 4.472, 18.877], [4.148, 9.536, 25.586], [2.377, 6.86, 15.416], [9.396, 1.945, 24.466], [0.486, 0.7, 20.591], [2.365, 2.839, 18.704], [4.277, 0.884, 20.465], [4.156, 5.908, 23.266], [5.902, 10.299, 19.435], [2.395, 1.949, 24.448], [7.63, 6.785, 21.31], [2.384, 7.442, 23.069], [3.705, 5.426, 15.5], [4.098, 1.42, 22.461], [0.713, 9.248, 17.614], [5.646, 5.756, 16.553], [2.417, 3.026, 22.667], [5.906, 4.922, 23.763], [2.309, 10.375, 19.582], [0.635, 0.611, 24.293], [5.886, 7.442, 23.063], [4.146, 7.094, 25.006], [3.731, 9.368, 17.456], [0.641, 9.531, 25.594], [2.516, 2.169, 20.662], [7.582, 0.728, 20.536], [7.635, 9.534, 25.594], [5.928, 0.755, 16.611], [2.405, 4.919, 23.764], [0.646, 7.09, 25.013], [7.64, 3.989, 22.262], [7.661, 5.906, 23.266], [9.446, 4.582, 19.755], [4.008, 1.149, 14.726], [0.754, 9.26, 21.432], [5.895, 10.014, 23.734], [5.697, 9.49, 17.581], [10.453, 8.051, 15.564], [8.958, 4.654, 15.97], [9.294, 8.311, 21.106], [5.904, 3.018, 22.684], [2.392, 8.345, 24.874], [9.855, 7.631, 19.265], [9.286, 2.099, 20.733], [0.647, 1.443, 22.457], [9.399, 7.438, 23.068], [9.389, 10.009, 23.748], [2.512, 8.185, 21.218], [4.245, 2.011, 18.664], [1.926, 1.514, 16.999], [2.144, 9.376, 14.729], [2.244, 9.201, 18.313], [5.111, 5.997, 18.13], [2.222, 7.747, 19.205], [10.315, 6.122, 12.977], [0.655, 3.97, 22.261], [6.836, 8.184, 13.499], [0.924, 7.404, 13.27], [8.902, 9.333, 12.392], [8.691, 2.944, 15.03], [1.396, 2.701, 15.995], [5.688, 7.576, 18.907], [10.002, 6.13, 17.308], [0.346, 5.877, 19.392], [1.323, 2.051, 14.444], [9.336, 10.159, 20.089], [7.848, 3.926, 17.474], [7.645, 1.742, 18.714], [5.101, 6.323, 14.218], [9.848, 7.945, 17.242], [10.463, 3.406, 16.896], [10.286, 5.155, 14.32], [8.384, 8.604, 17.266], [6.428, 7.135, 14.844], [2.423, 0.492, 13.642]]}, "run_times": ["melt and quench of 2 cells with the learned potential PET-MAD, 64 runs (171 atoms): 2,137 to 6,844 s each on 4 vCPUs (AMD EPYC, Intel Xeon).", "r²SCAN relaxation, 128 runs (171 atoms): 112 to 1,856 s each on 16 vCPUs (AMD EPYC, Intel Xeon).", "HSE06 single point, 4 runs (171 atoms): 634 to 1,281 s each on 16 vCPUs (AMD EPYC, Intel Xeon)."]}